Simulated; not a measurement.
{"formula": "BaTe3", "space_group": "P-42_1m", "property": "point defect", "of": {"defect": "Sb on Te's site", "site": ["Te", "2c", 0, 0.5, 0.1175]}, "method": {"name": "HSE06 supercell at one k-point, with the atoms held where r²SCAN+rVV10 left them after a search in PBEsol, and corrected for its size", "program": "VASP 6.6.1, with our DFT code for the band gap and the permittivities, and pydefect 0.10.1 for the correction", "known_error": "Only two deep acceptors' levels were checked, which were 0.06 and 0.13 eV deeper than measured."}, "notes": ["Only the nearest neighbours are listed, so longer bonds may be left out.", "The remaining notes are on the crystal's structure and ground state.", "Without spin–orbit coupling, a narrow gap in r²SCAN+rVV10 of a compound of Sb, Te, Hg or Tl can be too wide as well as too narrow."], "caution": "Some of these results are doubtful; see the notes after them.", "values": {"host_band_gap_eV": 1.5, "stable_charges": [1, 0, -1], "transition_levels": [{"charges": "+1/0", "above_valence_band_eV": 0.41, "below_conduction_band_eV": 1.09}, {"charges": "0/-1", "above_valence_band_eV": 0.63, "below_conduction_band_eV": 0.87}]}, "structure": {"cell": {"a": 7.967, "c": 4.415}, "sites": [["Ba", "2a", 0, 0, 0], ["Te", "2c", 0, 0.5, 0.1175], ["Te", "4e", 0.2001, 0.7001, 0.4961]], "relaxed_in": "r²SCAN+rVV10", "starting_structure": "a calculated one from the Materials Project"}, "ground_state": {"method": "r²SCAN+rVV10", "program": "our DFT code", "energy_above_hull_meV_per_atom": 0, "magnetic_order": "none"}, "notes_on_the_results": {"notes": ["Charges from +1 to −1 were calculated, in a supercell of 48 atoms whose images lie 11.3 Å apart. There, at one mean-value k-point, away from Γ, VASP relaxed ten defect structures with PBEsol, and then, with r²SCAN+rVV10, the best at each charge that the defect held. A relaxation stops, often at its first step in the second functional, once it is predicted to gain under 4 meV more in the first or 8 meV in the second, and that gain is counted. One that runs out of steps may have up to 50 meV left. The size correction (after Kumagai and Oba) uses a static permittivity of 20 to 25 by axis. Of two sites it is on the one that is lowest at a charge of −1, by 0.70 eV in PBEsol. Its other charges were started only there, and on another site its levels may differ.", "VASP then ran HSE06 on four of the defect's structures and on the perfect cell, with the atoms held. Those are the states that were stable in r²SCAN or might become so, and the hybrid hasn't tested any other charge. The valence-band top is the perfect cell's highest level, moved by r²SCAN's step from its k-point to the true top, and the gap of 1.5 eV is HSE06's by our DFT code. These values leave out spin–orbit coupling, which narrows the ground state's gap by 0.10 eV.", "As the Fermi level rises through the gap, the defect's charge goes from +1 to 0, then −1. (+1/0) lies 0.41 eV above the valence-band top and 1.09 eV below the conduction-band bottom. (0/−1) lies 0.63 eV above the valence-band top and 0.87 eV below the conduction-band bottom.", "Counting from the valence-band top, the study from r²SCAN+rVV10's energies, in the same gap, has (+1/−1) at 0.55 eV.", "At a charge of −1, it has 2 Te at 2.83 Å, where Te had 2 Te at 2.81 Å. At a charge of 0, with one unpaired electron and 46% of the atoms' spin on one Sb, it has 2 Te at 2.80 Å, where Te had 2 Te at 2.81 Å, and lies 0.3 Å off the site. At a charge of +1, it has 3 Te at 2.77 to 2.91 Å, where Te had 2 Te at 2.81 Å, and lies 0.8 Å off the site.", "The charge 0 is stable by only 0.11 eV, which is within this method's error, so it may not be stable at all."]}, "run_times": {"this_property": ["Our DFT code, r²SCAN single point, 2 runs (8 atoms): 7 s (45 k-points) and 15 s (160 k-points) on 4 vCPUs (AMD EPYC).", "Our DFT code, r²SCAN single point with band energies, 5 runs (8 atoms): from 9 s (45 k-points, bands at 13 k-points) to 17 s (45 k-points, bands at 41 k-points) on 4 vCPUs, summing to 69 s.", "Our DFT code, HSE06 single point with band energies (8 atoms, 54 k-points, bands at 6 k-points): 2.2 min on 16 vCPUs (AMD EPYC).", "Our DFT code, r²SCAN DFPT Γ-point phonons, permittivity and Born charges with their ground state (8 atoms, 80 k-points, further k-points of its own for the field's response): 3.0 min on 4 vCPUs (Intel Xeon 6975P-C).", "pydefect, finite-size charge corrections, 14 runs: 2 to 6 s each on 4 vCPUs (AMD EPYC), summing to 44 s.", "Its runs, timed or not, include those on the perfect crystal, and the semilocal search for the defect's structures."]}}